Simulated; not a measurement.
{"formula": "Cs3Np3SnSe8", "space_group": "R-3m", "property": "plasma frequency and Fermi velocity", "method": {"name": "r²SCAN+rVV10", "program": "The DFT code and BoltzTraP2 26.3.1", "known_error": "In our tests on 28 metals, its plasma frequencies missed the measured ones by 13% in the median and were mostly too high, most of all in the magnets Fe and FeSn, at 1.7 and 2.6 times the measured."}, "notes": ["BoltzTraP2 interpolated the bands from 1024 irreducible k-points. The sums over the Fermi surface are at 300 K, without spin–orbit coupling. The plasma frequency is Drude's, unscreened. All electrons are taken to have one mean free path λ, which isn't calculated. Correlations that make electrons heavier are left out.", "In reality an actinide's 5f bands are much changed by spin–orbit coupling and by correlation, which are left out, so these figures are only a rough guide wherever those bands reach the Fermi level.", "These are the figures of the magnetic order that is given, and can change much with that order.", "The remaining notes are on the crystal's structure and ground state.", "A partly filled 5f shell has several states in r²SCAN, and a calculation can end in one that is up to 0.1 eV per atom above the lowest, with another gap and another ranking of the magnetic orders.", "The ground state's moments on neptunium are the spins alone, without the orbital moments that spin–orbit coupling brings. The real moments on neptunium, and their order, may be quite different, or they may vanish.", "r²SCAN+rVV10 can give a metal moments that are too large, or that the real one lacks, and can choose the wrong order."], "caution": "The crystal's structure or ground state is in some doubt; see the notes after the results.", "structure": {"cell": {"a": 8.492, "c": 25.162}, "sites": [["Cs", "9d", 0.5, 0, 0.5], ["Np", "9e", 0.5, 0, 0], ["Sn", "3a", 0, 0, 0], ["Se", "6c", 0, 0, 0.2708], ["Se", "18h", 0.1686, 0.8314, 0.6059]], "relaxed_in": "r²SCAN+rVV10", "starting_structure": "a calculated one from the Alexandria database"}, "values": {"plasma_frequency_eV": 1.42, "rms_fermi_velocity_1e5_m_per_s": 2.94, "resistivity_times_mean_free_path_1e-16_ohm_m2": 75.8, "lowest_plasma_frequency_eV": 0.25, "highest_plasma_frequency_eV": 1.73, "resistivity_times_mean_free_path_along_best_axis_1e-16_ohm_m2": 51.2, "resistivity_times_mean_free_path_along_worst_axis_1e-16_ohm_m2": null, "spin_polarisation_of_current_percent": 12}, "ground_state": {"method": "r²SCAN+rVV10", "program": "dft", "energy_above_hull_meV_per_atom": 32, "magnetic_order": "ferromagnetic", "kind_of_order_is_decided_in_this_method": false}, "notes_on_the_results": {"notes": ["The plasma frequency is 1.73 eV in the ab plane and 0.25 along c, with a root mean square of 1.42.", "The resistivity times λ is 51.2 × 10⁻¹⁶ Ω m² in the ab plane and 2000 along c, with a harmonic mean of 75.8. A product of over 999 isn't given as a value, since it is only rough, and the k-mesh's noise can make it far too low.", "The mean plasma frequency is 1.06 eV for the majority spin and 0.94 eV for the minority spin, which add in squares. In these sums the two spins have 0.21 and 0.11 states per eV and atom, with root-mean-square velocities of 2.71 and 3.34 × 10⁵ m/s. With one relaxation time, the current's spin polarisation is 12%, in favour of the majority spin.", "The remaining notes are on the crystal's structure and ground state.", "The magnetic order is undecided, since the lowest states are too close to rank with confidence.", "The ground state's Fermi level lies about 0.5 eV below a gap of about 0.7 eV, with 2 holes between them for every 15 atoms. r²SCAN puts the filled 5f levels of neptunium too high and the empty ones too low, which can close a gap, and then makes its magnetic order unreliable."]}, "run_times": {"this_property": ["r²SCAN+rVV10 single point with band energies, 10 runs (15 atoms, 256 k-points, spin-polarised): from 1.7 min (bands at 55 k-points) to 13 min (bands at 320 k-points) on 16 vCPUs, summing to 62 min.", "BoltzTraP2, band interpolation and Boltzmann transport, 5 runs (15 atoms, 6 bands): from 3 s (28 irreducible k-points) to 6 s (1,024 irreducible k-points) on 4 vCPUs (AMD EPYC), summing to 21 s.", "Together these used 17 vCPU-hours."]}}